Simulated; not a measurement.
{"formula": "Hf2Ag", "space_group": "I4/mmm", "property": "shifts of the vibrations at Γ with pressure", "method": {"name": "harmonic modes at Γ, from force constants by perturbation theory in r²SCAN, in cells with 2% less and more volume, with the shape and atoms relaxed", "program": "The DFT code, with our own scripts for the modes and their slopes", "known_error": "In our only test on a metal, Sb, the slope was nearly twice the measured one, while in 14 insulators without moments, half of 62 measured slopes, all under 10 cm⁻¹ per GPa, were met within 0.4."}, "notes": ["A Grüneisen parameter is −d ln ν/d ln V, and a slope is that times the frequency over the bulk modulus, both at zero pressure and 0 K.", "In our tests, two codes' Grüneisen parameters differed by up to 0.15 for lines above 170 cm⁻¹, and mostly by up to 0.4 for those from 90 to 150, and none under 90 was compared. For a line near 90 cm⁻¹ that pressure softens fast, they were −5.9 and −4.4.", "In our tests on 20 non-magnetic metals in r²SCAN, 1.5 times the k-points along each axis changed the highest line's Grüneisen parameter by 3% or less in 18, and by 10 and 14% in the other two.", "The k-points can move a metal's low modes far: in our tests a denser mesh raised one by half in one metal, and made a large imaginary one real in another.", "The values leave out spin–orbit coupling."], "caution": "Some of these results are doubtful; see the notes after them.", "values": {"highest_mode_slope_cm-1_per_GPa": 1.8, "highest_mode_gruneisen_parameter": 1.4, "least_gruneisen_parameter_of_modes_from_50_cm-1": 1.0, "modes": [{"frequency_cm-1": 107, "symmetry": "Eu", "allowed_in": "infrared", "gruneisen_parameter": 2.2, "slope_cm-1_per_GPa": 1.9, "kinetic_energy_and_motion": "Ag 77%, Hf 23%"}, {"frequency_cm-1": 115, "symmetry": "A2u", "allowed_in": "infrared", "gruneisen_parameter": 2.6, "slope_cm-1_per_GPa": 2.5, "kinetic_energy_and_motion": "Ag 77%, Hf 23%"}, {"frequency_cm-1": 134, "symmetry": "Eg", "allowed_in": "Raman", "gruneisen_parameter": 1.0, "slope_cm-1_per_GPa": 1.1, "kinetic_energy_and_motion": "Hf 100%"}, {"frequency_cm-1": 162, "symmetry": "A1g", "allowed_in": "Raman", "gruneisen_parameter": 1.4, "slope_cm-1_per_GPa": 1.8, "kinetic_energy_and_motion": "Hf 100%"}], "bulk_modulus_GPa": 120, "percent_change_of_axes_for_1_percent_of_volume": {"a": 0.32, "c": 0.36}}, "structure": {"cell": {"a": 3.206, "c": 11.943}, "sites": [["Hf", "4e", 0, 0, 0.3353], ["Ag", "2a", 0, 0, 0]], "relaxed_in": "r²SCAN", "starting_structure": "a calculated one from the Materials Project"}, "ground_state": {"method": "r²SCAN", "program": "dft", "energy_above_hull_meV_per_atom": 0, "magnetic_order": "none"}, "notes_on_the_results": {"notes": ["If it's really a metal, free electrons largely hide the infrared lines.", "A separate calculation of its harmonic spectrum, by frozen waves, found no imaginary mode at its own wavevectors."]}, "run_times": {"this_property": ["r²SCAN relaxation in a fixed cell, 5 runs (3 atoms, 3,456 k-points): from 8 s (1 step) to 13 s (3 steps) on 16 vCPUs (AMD EPYC), summing to 51 s.", "r²SCAN DFPT Γ-point phonons with their ground state, 3 runs (3 atoms, 3,200 k-points): 7.4 to 9.5 min each on 16 vCPUs (AMD EPYC), summing to 25 min.", "Together these used 7.0 vCPU-hours."]}}